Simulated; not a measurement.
{"formula": "Ti5WIn2", "space_group": "I4/mmm", "property": "magnetic moments under pressure", "method": {"name": "r²SCAN, from cells of slightly less and more volume with the shape and atoms relaxed, at 0 K", "program": "dft", "known_error": "In our tests of r²SCAN on three strongly magnetic metals, the net moment's fall with pressure was within 12% of the measured one in two of them, but three times too small in YFe₂, and in 29 crystals whose d ln m/d ln V was 1 or more, another meta-GGA found no magnetic order in half, and typically differed by a factor of two in the rest."}, "notes": ["The values leave out spin–orbit coupling.", "The remaining notes are on the crystal's structure and ground state.", "r²SCAN can give a metal moments that are too large, or that the real one lacks, and can choose the wrong order."], "structure": {"cell": {"a": 4.693, "c": 12.91}, "sites": [["Ti", "2a", 0, 0, 0], ["Ti", "8g", 0, 0.5, 0.1132], ["W", "2b", 0, 0, 0.5], ["In", "4e", 0, 0, 0.2504]], "relaxed_in": "r²SCAN", "starting_structure": "a calculated one from the Alexandria database"}, "values": {"log_moment_slope_with_log_volume": 1.17, "hydrostatic_bulk_modulus_GPa": 127}, "ground_state": {"method": "r²SCAN", "program": "dft", "energy_above_hull_meV_per_atom": 14, "magnetic_order": "antiferromagnetic"}, "notes_on_the_results": {"notes": ["With 2% less and more volume (steps of 0.02 in ln V), and the shape and atoms relaxed, in the same magnetic order, the pressure changes by +2.65 and −2.44 GPa, which is a bulk modulus of 127 GPa. Each 1% of volume changes a by 0.30% and c by 0.40%.", "The integral of the spin density's size, which is 0.30 μB per atom, changes by −2.34% when squeezed and by +2.33% when stretched, so d ln m/d ln V is 1.17."]}, "run_times": {"this_property": ["r²SCAN relaxation in a fixed cell, 6 runs (16 atoms, 320 k-points, spin-polarised): from 38 s (1 step) to 71 s (3 steps) on 16 vCPUs (AMD EPYC), summing to 4.9 min."]}}